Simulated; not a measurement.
{"formula": "Pd6InSn", "space_group": "P4/mmm", "property": "Bader charges", "method": {"name": "r²SCAN, with Bader's analysis of the density", "program": "our DFT code", "known_error": "In our tests on over 100 crystals, our DFT code's and VASP's mean charges of an element differed by 0.01 e in the median, and by about 0.3 e at most, in perchlorates, where our DFT code's match a calculation with all the electrons."}, "notes": ["A Bader charge is not an oxidation state: in a salt it's usually smaller, and in an alloy it also counts how the atoms share the space.", "Our own script averages the atoms' charges, and gives any maximum of the density on a bond between two like atoms of a non-metal or metalloid to those atoms.", "Electrons between the atoms, as in an electride, count as an atom's unless the density has a maximum there.", "The values leave out spin–orbit coupling."], "values": {"mean_charges_e": {"Pd": -0.29, "In": 0.84, "Sn": 0.89}, "mean_basin_volumes_Å3": {"Pd": 16.3, "In": 14.7, "Sn": 15.4}}, "structure": {"cell": {"a": 4.001, "c": 7.998}, "sites": [["Pd", "1a", 0, 0, 0], ["Pd", "1b", 0, 0, 0.5], ["Pd", "4i", 0, 0.5, 0.2518], ["In", "1c", 0.5, 0.5, 0], ["Sn", "1d", 0.5, 0.5, 0.5]], "relaxed_in": "r²SCAN", "starting_structure": "a calculated one from the Alexandria database"}, "ground_state": {"method": "r²SCAN", "program": "our DFT code", "energy_above_hull_meV_per_atom": 17, "magnetic_order": "none"}, "run_times": {"this_property": ["Our DFT code, r²SCAN single point with Bader charges (8 atoms, 648 k-points): 19 s on 4 vCPUs (AMD EPYC)."]}}